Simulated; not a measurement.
{"formula": "VSbS4", "space_group": "C2/m", "property": "vacancy", "of": {"defect": "V vacancy", "charge": 0}, "method": {"name": "r²SCAN+rVV10 supercell, relaxed in a fixed cell", "program": "dft", "known_error": "In 25 pure metals the vacancy's energy was 0.3 eV from the measured one on average and up to 1.1 eV off, and five vacancies other than O's in compounds with a gap were 0.2 to 1.1 eV too low; no alloy or metallic compound was checked, and of magnetic compounds only two oxides, whose O vacancies were 0.3 and 0.9 eV too high."}, "notes": ["It is in an antiferromagnetic supercell of 60 atoms that repeats every 11.1 Å.", "In the compound the chemical potential of V is at most its element's, and wherever it is lower, the vacancy costs less by as much.", "Only the neutral defect was calculated, though in a crystal with a gap a charged one may cost less.", "The values leave out spin–orbit coupling.", "The remaining notes are on the crystal's structure and ground state.", "Without a U, the gap in r²SCAN+rVV10 of a compound with moments on an open d shell can be several times too narrow.", "r²SCAN+rVV10 can choose the wrong magnetic order, or give one to a crystal that really has none."], "values": {"formation_energy_with_its_atom_put_in_its_element_eV": 5.05, "the_same_with_no_atom_moved_eV": 6.78, "element_as": "bcc V (space group Im-3m)", "change_of_net_moment_muB": 1.0}, "structure": {"cell": {"a": 13.086, "b": 3.503, "c": 6.252, "beta": 117.8}, "sites": [["V", "2a", 0, 0, 0], ["Sb", "2d", 0, 0.5, 0.5], ["S", "4i", 0.1236, 0, 0.8055], ["S", "4i", 0.3832, 0, 0.7258]], "relaxed_in": "r²SCAN+rVV10", "starting_structure": "a calculated one from the Alexandria database"}, "ground_state": {"method": "r²SCAN+rVV10", "program": "dft", "energy_above_hull_meV_per_atom": 23, "magnetic_order": "antiferromagnetic"}, "notes_on_the_results": {"notes": ["Relaxing moves the nearest atoms: 6 S by between 0.46 Å inwards and 0.40 Å outwards. The distances that shorten by 0.4 Å or more, to under 3.6 Å, are 2 S–S from 3.36 to 2.05 Å and 2 S–S from 3.66 to 3.20 Å.", "The crystal's gap in r²SCAN+rVV10 is 0.60 eV, and the vacancy leaves 1.0 electrons in levels about 0.1 eV under the conduction band. In so small a cell, the vacancy's energy can lie 0.5 eV from a lone one's.", "A learned potential (PET-OMat) gave DFT its first guess. It also pushed the atoms around this vacancy to look for other minima, and the lowest that it reached in that way led DFT to a higher form. Nine further starting structures for DFT had a new bond or two between the vacancy's anions, or one anion moved into the empty site. One of the first kind gave the lowest form. Also relaxed: the same site from a pushed guess, 0.27 eV higher (its largest move is S's 0.67 Å and its shortest new contact is S–S at 2.05 Å); the same site from a starting structure with an anion in the empty site, 0.52 eV higher (its largest move is S's 1.94 Å and its shortest new contact is S–S at 2.07 Å); the same site from a starting structure with an anion in the empty site, 0.61 eV higher (its largest move is S's 1.87 Å, its shortest new contact is S–S at 2.06 Å and its highest filled level lies about 0.3 eV above the valence band); the same site from a starting structure with bonded anions, 0.86 eV higher; the same site from a starting structure with bonded anions, 0.94 eV higher; the same site from its first guess, 1.06 eV higher; the same site from a starting structure with bonded anions, 1.11 eV higher."]}, "run_times": {"this_property": ["The learned potential PET-OMat, relaxations of a supercell with a vacancy (59 atoms, 1 defect position): 41 s on 16 vCPUs (AMD EPYC).", "r²SCAN+rVV10 relaxation in a fixed cell, 12 runs (8 k-points, spin-polarised): from 59 s (60 atoms, 6 steps) to 4.5 min (59 atoms, 13 steps) on 16 vCPUs, summing to 33 min.", "r²SCAN+rVV10 single point, 10 runs (spin-polarised): from 9 s (12 atoms, 40 k-points) to 4.3 min (59 atoms, 48 k-points) on 16 vCPUs, summing to 11 min.", "Together these used 12 vCPU-hours.", "Its runs, timed or not, include those on the perfect crystal, but not any shared ones behind its element's energy."]}}